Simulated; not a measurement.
{"formula": "AgCoPdO4", "space_group": "Imma", "property": "spin–orbit splittings at the band edges", "method": {"name": "r²SCAN with spin–orbit coupling", "program": "dft", "known_error": "In our tests on 11 semiconductors with no atom heavier than tellurium, r²SCAN's split-off energies were typically 5% under the measured ones (in Carrier and Wei, arXiv:cond-mat/0403409), while its gaps are usually too narrow, and its spin splittings have had only one test against measurement (Sakano et al., arXiv:1205.3005)."}, "notes": ["The bands, and so the gap, were made self-consistent with spin–orbit coupling, with no atom moved.", "The crystal has an inversion, which with time reversal keeps every level twofold, so no band's spins are split.", "Coordinates of k are in the reciprocal axes of the conventional cell.", "The remaining notes are on the crystal's structure and ground state.", "r²SCAN+U puts Cu's and Ag's filled d levels too high, so such a compound's gap is typically 0.8 to 1.5 eV too narrow, and can close."], "values": {"r²SCAN_gap_without_the_coupling_eV": 0.53, "r²SCAN_gap_with_the_coupling_eV": 0.53, "valence_top_at": "zone-boundary point k = (0, 0.5, 0.5)", "conduction_bottom_at": "zone-boundary point k = (0, 0, 1)", "valence_spin_splitting_meV": 0, "valence_spin_splitting_coefficient_α_eV_Å": 0, "conduction_spin_splitting_meV": 0, "conduction_spin_splitting_coefficient_α_eV_Å": 0}, "structure": {"cell": {"a": 5.812, "b": 6.328, "c": 8.557}, "sites": [["Ag", "4e", 0, 0.25, 0.6513], ["Co", "4c", 0.25, 0.25, 0.25], ["Pd", "4a", 0, 0, 0], ["O", "8h", 0, 0.0536, 0.2347], ["O", "8i", 0.2202, 0.25, 0.0252]], "relaxed_in": "r²SCAN+U (U = 2.3 eV on Co)", "starting_structure": "a calculated one from the Alexandria database"}, "ground_state": {"method": "r²SCAN+U", "program": "dft", "energy_above_hull_meV_per_atom": 37, "magnetic_order": "none"}, "notes_on_the_results": {"notes": ["Without the coupling, the valence edge at the zone-boundary point k = (0, 0.5, 0.5) has three levels within 295 meV. With it, the second pair of levels there lies 236 meV lower than the first, and the third 294 meV lower. The closest fit to one threefold level has a split-off energy of under 1 meV. That doesn't count as a value, since unrelated levels can fit so small an energy by chance.", "Without the coupling, the conduction edge isn't a threefold level that lies clear of the other bands, so it gets no split-off energy."]}, "run_times": {"this_property": ["r²SCAN single point, 2 runs (14 atoms): 7 s (4×4×4 k-mesh) and 16 s (288 k-points) on 4 vCPUs (AMD EPYC).", "r²SCAN single point with band energies (14 atoms, 144 k-points, bands at 154 k-points): 10 s on 16 vCPUs (AMD EPYC).", "r²SCAN single point with band energies, 2 runs (14 atoms, 144 k-points): 10 s (bands at 11 k-points) and 15 s (bands at 35 k-points) on 4 vCPUs (AMD EPYC).", "r²SCAN+SOC single point with band energies (14 atoms, 5×5×5 k-mesh, with a search for the band edges over many further k-points): 14 s on 16 vCPUs (AMD EPYC).", "Together these used 9.6 vCPU-minutes."]}}